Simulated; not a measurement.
{"formula": "Nb3Ga2N", "space_group": "P4_132", "property": "plasma frequency and Fermi velocity", "method": {"name": "r²SCAN", "program": "The DFT code and BoltzTraP2 26.3.1", "known_error": "In our tests on 28 metals, its plasma frequencies missed the measured ones by 13% in the median and were mostly too high, most of all in the magnets Fe and FeSn, at 1.7 and 2.6 times the measured."}, "notes": ["BoltzTraP2 interpolated the bands from 408 irreducible k-points. The sums over the Fermi surface are at 300 K, without spin–orbit coupling. The plasma frequency is Drude's, unscreened. All electrons are taken to have one mean free path λ, which isn't calculated. Correlations that make electrons heavier are left out."], "structure": {"cell": {"a": 7.004}, "sites": [["Nb", "12d", 0.125, 0.2047, 0.4547], ["Ga", "8c", 0.0695, 0.0695, 0.0695], ["N", "4a", 0.375, 0.375, 0.375]], "relaxed_in": "r²SCAN", "starting_structure": "a calculated one from the Alexandria database"}, "values": {"plasma_frequency_eV": 1.79, "rms_fermi_velocity_1e5_m_per_s": 2.24, "resistivity_times_mean_free_path_1e-16_ohm_m2": 38.2}, "ground_state": {"method": "r²SCAN", "program": "dft", "energy_above_hull_meV_per_atom": 0, "magnetic_order": "none"}, "notes_on_the_results": {"notes": ["On their own k-mesh, these sums have 0.35 states per eV and atom at the Fermi level."]}, "run_times": {"this_property": ["r²SCAN single point with band energies, 9 runs (24 atoms, 128 k-points): from 15 s (bands at 19 k-points) to 4.0 min (bands at 408 k-points) on 16 vCPUs, summing to 14 min.", "BoltzTraP2, band interpolation and Boltzmann transport, 5 runs (24 atoms, 8 bands): from 3 s (19 irreducible k-points) to 7 s (408 irreducible k-points) on 4 vCPUs (AMD EPYC), summing to 22 s.", "Together these used 3.8 vCPU-hours."]}}